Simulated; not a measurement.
{"formula": "Bi5O7Br", "space_group": "Cmce", "property": "refractive index and optical absorption", "method": {"name": "r²SCAN with spin–orbit coupling, by independent particles, with the shift that would give HSE06's gap without the coupling, and without excitons, local fields or phonons", "program": "dft", "known_error": "In our tests it missed 15 measured gaps of compounds of Tl, Pb or Bi by 0.4 eV on average, mostly too low, and eight refractive indices were 4% too high."}, "notes": ["Each transition is smeared by 0.1 eV, which limits how well an onset is placed.", "The remaining notes are on the crystal's structure and ground state.", "Without spin–orbit coupling, a wide gap in r²SCAN+rVV10 of an oxide of Bi is typically within about 10% of the measured edge of absorption.", "With spin–orbit coupling a gap in r²SCAN+rVV10 is usually too narrow, so it needn't be nearer the real one than the gap without."], "caution": "The crystal's structure or ground state is in some doubt; see the notes after the results.", "structure": {"cell": {"a": 16.069, "b": 5.283, "c": 22.917}, "sites": [["Bi", "8f", 0, 0.2145, 0.199], ["Bi", "16g", 0.1678, 0.228, 0.5599], ["Bi", "16g", 0.1747, 0.1997, 0.3108], ["O", "8e", 0.25, 0.4887, 0.25], ["O", "16g", 0.0811, 0.0253, 0.7461], ["O", "16g", 0.1851, 0.2106, 0.6508], ["O", "16g", 0.2061, 0.1556, 0.4479], ["Br", "8f", 0, 0.1854, 0.4025]], "relaxed_in": "r²SCAN+rVV10", "starting_structure": "a measured one from the Crystallography Open Database"}, "values": {"refractive_index_at_long_wavelengths": 2.3, "electronic_permittivity": 5.27, "refractive_index_at_589_nm": 2.4, "refractive_index_at_589_nm_by_polarisation": {"along a": 2.4, "along b": 2.42, "along c": 2.38}, "birefringence_at_long_wavelengths": 0.037, "birefringence_at_589_nm": 0.042, "abbe_number": 16, "onset_of_direct_absorption_at_1_per_μm_eV": 3.77, "onset_above_band_gap_eV": 0.19, "onset_of_direct_absorption_at_10_per_μm_eV": 4.04, "direct_absorption_at_589_nm_per_μm": 0, "efficiency_of_an_ideal_solar_cell_0.5_μm_thick_by_direct_absorption_percent": 0.4}, "ground_state": {"method": "r²SCAN+rVV10", "program": "dft", "energy_above_hull_meV_per_atom": 1, "magnetic_order": "none"}, "notes_on_the_results": {"notes": ["Every transition is moved up by 0.60 eV, which without the coupling would make the least direct gap 3.96 eV, as in HSE06. The coupling narrows r²SCAN's least direct gap by 0.31 eV, to 3.05 eV, which the shift makes 3.65 eV. It narrows r²SCAN's band gap by 0.38 eV, and the same change turns the 3.95 eV in HSE06 into 3.57 eV.", "Some polarisation reaches 1 per μm at 3.70 eV, and at 3.83 eV all of them do, a spread of 0.13 eV. By axis, it is first reached at 3.80 eV along a, 3.70 eV along b and 3.83 eV along c.", "Up to 11 eV, the mean ε₂, smoothed by 0.1 eV, has peaks of 7.9 at 5.1 eV and 6.3 at 8.2 eV.", "Without the coupling, by the same functional and shift, absorption would reach 1 per μm at 4.11 eV, which is 0.16 eV above its band gap of 3.95 eV; the spread between polarisations would be 0.18 eV; the index at 589 nm would be 2.34; the Abbe number would be 19.8; a film's efficiency would be 0.0%.", "The remaining notes are on the crystal's structure and ground state.", "Learned potentials relaxed some other structures of this formula and put them higher, and DFT didn't calculate them, so one may still be lower.", "The ground state's band edges weren't searched for again with spin–orbit coupling, so its gap with that may be too wide."]}, "run_times": {"this_property": ["r²SCAN single point (52 atoms, 12 k-points): 22 s on 4 vCPUs (AMD EPYC).", "r²SCAN single point (52 atoms, 48 k-points): 30 s on 16 vCPUs (AMD EPYC).", "r²SCAN single point with band energies, 3 runs (52 atoms, 12 k-points): from 33 s (bands at 37 k-points) to 42 s (bands at 38 k-points) on 16 vCPUs, summing to 1.9 min.", "HSE06 single point with band energies (52 atoms, 12 k-points, bands at 6 k-points): 67 s on 32 vCPUs (AMD EPYC).", "r²SCAN+SOC single point with band energies (52 atoms, 12 k-points, with a search for the band edges over many further k-points): 46 s on 16 vCPUs (AMD EPYC).", "r²SCAN+SOC single point with independent-particle optics (52 atoms, 24 k-points, 192-point k-mesh for the optics, 874 bands): 19 min on 16 vCPUs (AMD EPYC).", "r²SCAN single point with independent-particle optics, 2 runs (52 atoms, 24 k-points, 437 bands): 1.8 min (192-point k-mesh for the optics) and 3.6 min (12-point k-mesh for the optics, k·p interpolation between the k-points) on 16 vCPUs.", "Together these used 8.0 vCPU-hours."]}}